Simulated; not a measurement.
{"material": "amorphous Ge₄₃Sb₁₈Te₃₉", "family": "selector and phase-change alloys", "design": {"base": "Ge", "second": "Sb", "second_percent": 18, "third": "Te", "third_percent": 39, "fourth": null, "fourth_percent": 0}, "nominal_atomic_percent": {"Ge": 43.0, "Sb": 18.0, "Te": 39.0}, "method": "One cell of this glass, which learned potentials quenched from the melt and DFT then relaxed. One cell's values scatter about the glass's. The melts were cooled under a load, which was chosen to bring six trial glasses near their measured densities. So fast a quench leaves more disorder than a real glass has, and the composition may really crystallise or unmix. VASP then calculated the cells in r²SCAN+rVV10 at one k-point, without spin. A cell counts as relaxed if no force is over 0.15 eV/Å. A learned potential proposes how the ions follow a strain or a field, and directions in which it slides are pinned. That can leave one cell's modulus a fifth too high. The moduli are Voigt's averages, an upper bound. Neighbours are counted within 0.4 Å of the sum of their covalent radii but not across four-membered rings, and their means are over the atoms. The mean bond length averages each kind of bond's median. The formation energy is from the elements' crystals and molecules, whose runs had their own cutoff and k-meshes, with no correction. The electrons' responses are plain r²SCAN's. The spectrum is of independent electrons on a finer mesh, with the empty bands raised by HSE06's shift. Tauc's line is fitted where α is 100,000 to 400,000 per cm. The index is at 1550 nm, from that spectrum alone. The index leaves out the defects' absorption, below the Tauc gap or under 0.25 eV in r²SCAN. A nearly gapless cell's index can be a fifth from the others'.", "check_against_measurements": {"summary": "Against measurements on chalcogenide films and glasses, this method's mean error, and its root-mean-square error in a change, were: density 3% low and 4% (32 cases, and 1 with no value); Young's modulus 14% low and 20% (32 cases); index 7% high and 11% (18 cases); dielectric constant κ 4% high and 24% (8 cases, and 2 with no value); Tauc gap 22% low and 29% (27 cases). Over amorphous materials of all sorts, they were 1% high and 2% for 50 bond lengths, and 1% high and 13% for 53 coordination numbers. Between like materials the Tauc gap did no better than predicting no change. There were too few cases to judge dielectric constant κ. No formation energy or thermal conductivity was compared.", "properties": {"density": {"bar": "met", "least_change_taken_as_resolved": "10%"}, "Young's modulus": {"bar": "missed, with an error in a change of 20%, against a bar of 13% and 44% for predicting no change", "least_change_taken_as_resolved": "22%"}, "refractive index": {"bar": "missed, with an error in a change of 11%, against a bar of 3.5% and 22% for predicting no change", "least_change_taken_as_resolved": "13%"}, "mean bond length": {"bar": "missed, with an error in a change of 2.7% among films, against a bar of 2% and 22% for predicting no change", "least_change_taken_as_resolved": "4%"}, "mean coordination number": {"bar": "missed, with an error in a change of 13% (15% among films), against a bar of 10% and 69% for predicting no change", "least_change_taken_as_resolved": "17%"}}, "failed": {"Tauc gap, between like materials": "an error in a change of 29%, against a bar of 9% and 24% for predicting no change"}}, "atoms_in_the_cell": {"Ge": 43, "Sb": 18, "Te": 39}, "density_g_per_cm3": 5.686, "youngs_modulus_gpa": 32.636, "mean_coordination": 3.18, "mean_bond_length_angstrom": 2.695, "formation_energy_ev_per_atom": 0.09, "refractive_index": 5.286, "bulk_modulus_gpa": 26.897, "shear_modulus_gpa": 12.574, "hse06_gap_between_levels_at_gamma_ev": 0.426, "failures": ["It gave no response to a field. Its gap in r²SCAN is under 0.25 eV, which is too narrow for a finite field."], "structure_from_the_learned_potential": {"cubic_cell_side_angstrom": 14.407, "positions_angstrom": {"Ge": [[4.582, 8.533, 11.122], [4.112, 8.921, 7.512], [14.328, 13.438, 7.851], [12.845, 3.388, 10.95], [4.663, 3.104, 13.239], [6.902, 9.239, 11.507], [8.644, 2.505, 3.654], [12.645, 5.776, 6.029], [2.491, 2.984, 2.343], [1.694, 11.459, 5.095], [4.504, 3.891, 1.242], [7.57, 9.172, 6.126], [3.363, 7.828, 1.395], [5.217, 1.211, 8.944], [13.951, 12.347, 13.613], [10.221, 7.622, 12.325], [1.844, 1.603, 10.508], [0.993, 4.778, 3.09], [6.307, 7.721, 7.8], [9.641, 0.758, 2.158], [8.416, 1.56, 5.999], [11.059, 3.846, 14.111], [11.752, 5.524, 3.641], [4.73, 2.786, 5.533], [9.433, 4.808, 3.154], [9.258, 10.814, 9.193], [0.577, 8.319, 12.067], [8.112, 8.528, 9.429], [12.486, 10.354, 5.342], [12.686, 13.356, 11.553], [11.561, 3.608, 6.875], [1.08, 9.791, 10.117], [10.434, 9.497, 4.043], [3.504, 10.157, 9.597], [3.411, 14.114, 9.732], [8.153, 6.486, 4.453], [13.95, 0.418, 3.054], [4.232, 12.091, 10.961], [12.539, 2.326, 8.765], [14.01, 5.853, 11.419], [13.878, 9.022, 8.372], [3.718, 10.054, 2.404], [1.342, 1.854, 0.424]], "Sb": [[9.651, 12.868, 3.478], [2.301, 1.667, 4.648], [2.878, 4.121, 11.449], [5.611, 13.849, 1.522], [5.361, 11.135, 0.535], [12.069, 0.923, 1.017], [1.136, 13.366, 1.33], [4.691, 6.235, 9.836], [10.328, 14.083, 6.117], [6.36, 5.442, 6.156], [5.43, 6.267, 2.021], [13.475, 9.689, 13.821], [7.263, 2.851, 12.63], [9.522, 6.323, 10.096], [7.958, 8.138, 13.747], [2.967, 8.662, 13.217], [3.021, 11.569, 13.344], [9.747, 12.173, 13.191]], "Te": [[13.342, 12.892, 4.936], [4.204, 10.191, 5.105], [8.056, 11.592, 6.957], [7.118, 5.565, 11.619], [11.894, 10.749, 7.949], [3.255, 13.641, 3.559], [11.799, 12.494, 0.82], [11.679, 7.834, 2.404], [11.425, 14.397, 9.028], [9.894, 7.714, 6.109], [6.059, 2.402, 2.86], [8.742, 4.908, 0.649], [12.677, 6.813, 9.171], [8.991, 3.634, 7.542], [14.037, 1.247, 12.094], [6.899, 11.876, 11.246], [0.63, 4.566, 5.646], [4.014, 3.377, 8.285], [0.96, 7.255, 2.204], [7.298, 8.802, 3.479], [0.292, 8.899, 5.843], [8.149, 0.117, 0.047], [8.897, 10.389, 0.749], [13.14, 3.992, 2.019], [10.401, 2.949, 11.698], [0.53, 12.401, 10.44], [5.981, 0.48, 6.492], [0.576, 1.736, 8.056], [6.89, 12.707, 3.797], [12.196, 6.287, 13.452], [1.277, 4.407, 13.779], [11.455, 9.916, 11.762], [2.468, 6.972, 8.019], [11.653, 1.895, 4.894], [3.5, 0.787, 13.533], [1.094, 10.669, 2.371], [7.378, 1.184, 10.359], [4.105, 6.082, 4.521], [2.698, 13.142, 7.361]]}}, "structure_relaxed_by_dft": {"cubic_cell_side_angstrom": 14.432, "positions_angstrom": {"Ge": [[4.632, 8.51, 11.28], [4.204, 8.977, 7.768], [14.417, 13.551, 7.805], [12.891, 3.403, 11.007], [4.67, 3.278, 13.179], [6.972, 9.204, 11.483], [8.566, 2.421, 3.662], [12.539, 5.804, 6.044], [2.468, 3.141, 2.311], [1.684, 11.746, 4.751], [4.541, 3.995, 1.26], [6.871, 9.39, 5.998], [3.433, 8.081, 1.555], [5.229, 1.076, 8.897], [13.989, 12.272, 13.631], [10.199, 7.573, 12.402], [1.809, 1.643, 10.525], [1.013, 4.948, 3.142], [6.37, 7.668, 7.893], [9.695, 0.65, 2.262], [8.309, 1.486, 5.996], [10.902, 3.845, 14.328], [11.69, 5.513, 3.621], [4.729, 2.829, 5.371], [9.384, 4.728, 3.163], [9.32, 10.783, 9.169], [0.59, 8.29, 12.097], [8.207, 8.494, 9.393], [12.562, 10.335, 5.314], [12.77, 13.325, 11.498], [11.39, 3.644, 6.908], [1.085, 9.628, 10.022], [10.286, 9.299, 4.35], [3.532, 10.151, 9.81], [3.314, 14.102, 9.713], [8.189, 6.343, 4.629], [14.13, 0.478, 2.925], [4.253, 12.171, 11.039], [12.447, 2.354, 8.778], [13.961, 5.849, 11.776], [13.857, 8.861, 8.322], [3.922, 10.4, 2.394], [1.309, 2.279, 0.234]], "Sb": [[9.69, 12.723, 3.539], [2.135, 1.833, 4.665], [2.963, 4.238, 11.269], [5.811, 13.646, 1.234], [5.55, 10.968, 0.208], [12.107, 0.903, 1.058], [1.323, 13.526, 1.18], [4.672, 6.29, 9.894], [10.262, 14.06, 6.166], [6.27, 5.337, 6.23], [5.441, 6.392, 2.08], [13.464, 9.612, 13.871], [7.249, 2.857, 12.525], [9.629, 6.285, 10.102], [7.919, 8.141, 13.8], [2.976, 8.618, 13.324], [3.044, 11.576, 13.363], [9.865, 12.18, 13.093]], "Te": [[13.603, 12.969, 4.839], [4.41, 10.241, 5.487], [8.137, 11.555, 6.936], [7.145, 5.544, 11.509], [11.989, 10.709, 7.956], [3.262, 13.739, 3.61], [11.87, 12.509, 0.857], [11.549, 7.896, 2.467], [11.352, 0.028, 9.194], [9.953, 7.408, 6.293], [6.002, 2.3, 2.806], [8.563, 4.933, 0.68], [12.737, 6.633, 9.219], [8.816, 3.515, 7.628], [14.048, 1.19, 12.136], [6.965, 11.881, 11.316], [0.654, 4.471, 5.674], [4.288, 3.398, 8.402], [0.981, 7.424, 2.266], [7.515, 8.653, 3.479], [0.255, 8.758, 5.831], [8.283, 0.108, 0.038], [9.079, 10.35, 0.64], [13.221, 4.078, 2.029], [10.402, 3.179, 11.808], [0.524, 12.265, 10.337], [5.885, 0.401, 6.375], [0.501, 1.858, 8.079], [6.891, 12.707, 3.706], [12.102, 6.297, 13.753], [1.496, 4.877, 13.731], [11.482, 9.828, 11.758], [2.458, 7.061, 7.997], [11.652, 1.866, 5.009], [3.425, 1.011, 13.425], [1.162, 10.835, 2.09], [7.337, 0.988, 10.428], [4.084, 6.166, 4.547], [2.662, 13.199, 7.316]]}}, "run_times": ["melt and quench on a learned NEP in LAMMPS, and an anneal on PET-MAD-S 1.6, 6 runs (100 atoms): 1,069 to 1,097 s each on 4 vCPUs (AMD EPYC).", "r²SCAN+rVV10 relaxation in VASP, 6 runs (100 atoms): 558 to 2,654 s each on 16 vCPUs (AMD EPYC, Intel Xeon).", "a step, with no result, 4 runs: 93 to 6,677 s each on 16 vCPUs (AMD EPYC).", "r²SCAN+rVV10 elastic constants in VASP, 6 runs (100 atoms): 811 to 1,463 s each on 16 vCPUs (AMD EPYC, Intel Xeon).", "HSE06 levels in VASP, 4 runs (100 atoms): 158 to 303 s each on 16 vCPUs (AMD EPYC, Intel Xeon).", "r²SCAN optical spectrum in VASP, 4 runs (100 atoms): 332 to 912 s each on 16 vCPUs (AMD EPYC, Intel Xeon)."]}